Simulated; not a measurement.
{"formula": "Cs3Zn(NO3)I4", "space_group": "Pnma", "property": "electric field gradients and quadrupole couplings", "method": {"name": "r²SCAN+rVV10", "program": "dft", "known_error": "In our tests on 74 crystals, 83 quadrupole couplings of various elements lay typically 10% from the measured ones, and within 25% four times in five, though small ones can be far off."}, "notes": ["The gradients are for atoms at rest. Vzz is the tensor's principal value of largest size. A coupling is the size of eQVzz/h, for the isotope's tabulated quadrupole moment Q (Stone, IAEA, INDC(NDS)-0833, 2021). A site's number counts its element's sites in the structure's order.", "Spin–orbit coupling is left out, which can move the gradients at and beside I. In our tests it moved some heavy elements' by next to nothing, and Bi's in Bi₂Se₃ by over half.", "The remaining notes are on the crystal's structure and ground state.", "The gap in r²SCAN+rVV10 is typically 20 to 30% too narrow, by our tests.", "With spin–orbit coupling a gap in r²SCAN+rVV10 is usually too narrow, so it needn't be nearer the real one than the gap without."], "caution": "Some of these results are doubtful; see the notes after them.", "values": {"sites": {"Cs1": {"Vzz_1e21_V_per_m2": -3.17, "asymmetry": 0.92, "isotope": "133Cs", "quadrupole_coupling_size_MHz": 0.263, "highest_NQR_line_MHz": 0.051}, "Cs2": {"Vzz_1e21_V_per_m2": -2.85, "asymmetry": 0.6, "isotope": "133Cs", "quadrupole_coupling_size_MHz": 0.236, "highest_NQR_line_MHz": 0.049}, "Zn": {"Vzz_1e21_V_per_m2": 0.98, "asymmetry": 0.35, "isotope": "67Zn", "quadrupole_coupling_size_MHz": 2.89, "highest_NQR_line_MHz": 0.847}, "N": {"Vzz_1e21_V_per_m2": -0.159, "asymmetry": 0.15, "isotope": "14N", "quadrupole_coupling_size_MHz": 0.079, "highest_NQR_line_MHz": 0.062}, "I1": {"Vzz_1e21_V_per_m2": 33.6, "asymmetry": 0.07, "Vzz_axis": "towards a neighbouring Zn", "isotope": "127I", "quadrupole_coupling_size_MHz": 559, "highest_NQR_line_MHz": 168}, "I2": {"Vzz_1e21_V_per_m2": 32.7, "asymmetry": 0.06, "Vzz_axis": "towards a neighbouring Zn", "isotope": "127I", "quadrupole_coupling_size_MHz": 543, "highest_NQR_line_MHz": 163}, "I3": {"Vzz_1e21_V_per_m2": 33.7, "asymmetry": 0.07, "Vzz_axis": "towards a neighbouring Zn", "isotope": "127I", "quadrupole_coupling_size_MHz": 561, "highest_NQR_line_MHz": 168}, "O1": {"Vzz_1e21_V_per_m2": 21.6, "asymmetry": 0.84, "isotope": "17O", "quadrupole_coupling_size_MHz": 13.4, "highest_NQR_line_MHz": 3.63}, "O2": {"Vzz_1e21_V_per_m2": 21.5, "asymmetry": 0.87, "isotope": "17O", "quadrupole_coupling_size_MHz": 13.3, "highest_NQR_line_MHz": 3.6}}}, "structure": {"cell": {"a": 9.959, "b": 11.514, "c": 14.065}, "sites": [["Cs", "4c", 0.0704, 0.25, 0.053], ["Cs", "8d", 0.0982, 0.0099, 0.3191], ["Zn", "4c", 0.1723, 0.25, 0.5978], ["N", "4c", 0.321, 0.25, 0.2726], ["I", "4c", 0.1228, 0.25, 0.7799], ["I", "4c", 0.4534, 0.25, 0.0063], ["I", "8d", 0.2011, 0.5588, 0.0561], ["O", "4c", 0.2013, 0.25, 0.2443], ["O", "8d", 0.1202, 0.6554, 0.7874]], "relaxed_in": "r²SCAN+rVV10", "starting_structure": "a calculated one from the Materials Project"}, "ground_state": {"method": "r²SCAN+rVV10", "program": "dft", "energy_above_hull_meV_per_atom": 37, "magnetic_order": "none"}, "notes_on_the_results": {"notes": ["By Löwdin's projections, I1's p orbital along the axis of Vzz holds 1.71 electrons, and the two across it 1.86 each on average; I2's p orbital along the axis of Vzz holds 1.72 electrons, and the two across it 1.85 each on average; I3's p orbital along the axis of Vzz holds 1.71 electrons, and the two across it 1.85 each on average. These counts move charge from anions to cations, so they compare only between sites with like neighbours, and to about 0.03 electron. In our tests an imbalance of under 0.2 electron followed the gradient poorly.", "Where the asymmetry is near 1, Vzz's sign and axis say little.", "The remaining notes are on the crystal's structure and ground state.", "The ground state's band edges weren't searched for again with spin–orbit coupling, so its gap with that may be too wide."]}, "run_times": {"this_property": ["r²SCAN+rVV10 single point with electric field gradients (48 atoms, 24 k-points): 96 s on 16 vCPUs (Intel Xeon).", "r²SCAN+rVV10 single point (48 atoms, 24 k-points): 1.8 min on 16 vCPUs (Intel Xeon).", "Together these used 55 vCPU-minutes."]}}